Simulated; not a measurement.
{"formula": "CuMgP2O7", "space_group": "P-1", "property": "lattice thermal conductivity", "of": {"temperature_K": 600}, "method": {"name": "the phonons' Boltzmann equation with three-phonon, four-phonon and isotope scattering but none by spins, and wave-like tunnelling between branches, on forces from r²SCAN", "program": "The DFT code, phono3py 4.13 and FourPhonon 1.3, with our own scripts for the force constants", "known_error": "In our test of r²SCAN near 300 K on 7 crystals with such strongly damped phonons, it was typically a factor of 1.4 from the measured value, and mostly too low. None of those was a metal or a magnet, or held hydrogen."}, "notes": ["The crystal is taken as perfectly ordered, and any mixing of its elements on one kind of site, as in a solid solution, would usually lower the conductivity, and greatly if their masses differ widely.", "The conductivity is a mean over directions, for the perfect lattice as it is at 0 K, whether or not that survives to this temperature.", "The force constants were fitted to the forces in 70 randomly displaced supercells, with Born charges found by perturbation theory with PBEsol+U, on the crystal as relaxed in that, with a U of 7 eV on Cu.", "The forces are those of the antiferromagnetic state that was calculated, at 0 K. Heat that the spins carry is left out, and so is their scattering of phonons. That scattering would lower the lattice's part, above all where the spins are disordered. In our test at 300 K, MnF₂, MnO and MnTe, and NiO and Fe₂O₃ with a U, came out at 0.7 to 1.4 times their measured conductivities, but Cr₂O₃ at 3.4 times.", "The strongest bonds set the cubic forces' share, which says little of a loosely held atom.", "The carriers' medians are weighted by the heat that each mode carries, and that of the free path needn't be the product of the other two. These medians follow whichever modes still carry the heat, so more scattering can raise them.", "Branches are counted from the lowest at each wavevector.", "The phonons' mesh has 315 wavevectors, and a listed mode's share of the heat is that of all its equivalent wavevectors together. The modes nearest Γ also stand for the longer waves that the mesh misses, so their shares, and those of the lowest frequencies, depend on the mesh. The four-phonon rates are sampled at random, so the lifetime and share of a mode that is scattered mostly that way can be far off.", "Tunnelling between branches is in the conductivity, and is left out of the shares of the heat and of the medians.", "An element's sites are numbered in the order in which the structure lists them.", "The heat capacity and the diffusivity too are the vibrations' alone.", "Wavevectors q are in the reciprocal axes of the conventional cell.", "The remaining notes are on the crystal's structure and ground state.", "r²SCAN can choose the wrong magnetic order, or give one to a crystal that really has none."], "caution": "Some of these results are doubtful; see the notes after them.", "structure": {"cell": {"a": 5.335, "b": 6.338, "c": 7.427, "alpha": 81.4, "beta": 88.22, "gamma": 71.82}, "sites": [["Cu", "2i", 0.2262, 0.3403, 0.3194], ["Mg", "2i", 0.1686, 0.8422, 0.8544], ["P", "2i", 0.2703, 0.3026, 0.8781], ["P", "2i", 0.3228, 0.8099, 0.4107], ["O", "2i", 0.1009, 0.1513, 0.9283], ["O", "2i", 0.1024, 0.5485, 0.8217], ["O", "2i", 0.1484, 0.0458, 0.3309], ["O", "2i", 0.2023, 0.6298, 0.3903], ["O", "2i", 0.4046, 0.2282, 0.6928], ["O", "2i", 0.4074, 0.8045, 0.608], ["O", "2i", 0.4751, 0.2805, 0.0197]], "relaxed_in": "r²SCAN", "starting_structure": "a calculated one from the Materials Project"}, "values": {"conductivity_W_per_m_K": 2.6, "conductivity_by_axis_W_per_m_K": {"a": 2.6, "b": 2.9, "c": 2.1}, "principal_conductivities_W_per_m_K": [1.8, 2.8, 3.3], "isotopically_pure_conductivity_W_per_m_K": 2.6, "conductivity_in_100_nm_grains_W_per_m_K": 2.3, "conductivity_by_axis_within_one_100_nm_grain_W_per_m_K": {"a": 2.3, "b": 2.6, "c": 1.9}, "frequency_below_which_heat_is_carried_in_100_nm_grains_cm-1": {"50%": 91, "90%": 356}, "percent_of_heat_by_the_lowest_three_branches_in_100_nm_grains": 53, "lattice_thermal_diffusivity_mm2_per_s": 0.79, "isochoric_heat_capacity_MJ_per_m3_K": 3.32, "heat_carriers": {"median_free_path_nm": 12, "median_speed_km_per_s": 3.5, "median_lifetime_ps": 2.6, "percent_of_heat_capacity_that_carries_half_the_heat": 0.46}, "frequency_below_which_heat_is_carried_cm-1": {"50%": 73, "90%": 309}, "percent_of_heat_by_frequency_cm-1": {"0 to 100": 63, "100 to 200": 19, "200 to 300": 7, "300 to 400": 4, "400 to 500": 1, "500 to 600": 2, "over 600": 4}, "percent_of_heat_by_branch": {"1": 25, "2": 21, "3": 14, "4": 6, "5": 3, "6": 3, "7 to 66": 28}, "modes_that_carry_the_most_heat": [{"branch": 1, "at": "q = (0, 1/7, 0)", "equivalent_wavevectors": 2, "frequency_cm-1": 27, "speed_km_per_s": 3.5, "lifetime_ps": 33, "percent_of_heat": 4.2}, {"branch": 1, "at": "q = (1/9, 0, 0)", "equivalent_wavevectors": 2, "frequency_cm-1": 30, "speed_km_per_s": 4.2, "lifetime_ps": 24, "percent_of_heat": 3.9}, {"branch": 2, "at": "q = (0, 1/7, 0)", "equivalent_wavevectors": 2, "frequency_cm-1": 39, "speed_km_per_s": 5.1, "lifetime_ps": 11, "percent_of_heat": 2.9}, {"branch": 2, "at": "q = (1/9, 1/7, 0)", "equivalent_wavevectors": 2, "frequency_cm-1": 38, "speed_km_per_s": 4.6, "lifetime_ps": 12, "percent_of_heat": 2.8}, {"branch": 3, "at": "q = (1/9, 0, 0)", "equivalent_wavevectors": 2, "frequency_cm-1": 57, "speed_km_per_s": 8.3, "lifetime_ps": 4.2, "percent_of_heat": 2.7}, {"branch": 1, "at": "q = (0, 0, 1/5)", "equivalent_wavevectors": 2, "frequency_cm-1": 31, "speed_km_per_s": 3.6, "lifetime_ps": 16, "percent_of_heat": 2.6}, {"branch": 3, "at": "q = (0, 1/7, 0)", "equivalent_wavevectors": 2, "frequency_cm-1": 69, "speed_km_per_s": 8.1, "lifetime_ps": 3.4, "percent_of_heat": 2.3}, {"branch": 2, "at": "q = (1/9, 0, 1/5)", "equivalent_wavevectors": 2, "frequency_cm-1": 49, "speed_km_per_s": 4.2, "lifetime_ps": 13, "percent_of_heat": 2.2}], "heat_capacity_weighted_anharmonic_linewidth_percent_of_frequency": 4.3, "cubic_forces_at_classical_thermal_displacements_percent_of_harmonic": 19, "four_phonon_percent_of_heat_carrying_phonons_scattering": 24, "tunnelling_percent_of_conductivity": 30}, "ground_state": {"method": "r²SCAN", "program": "dft", "energy_above_hull_meV_per_atom": 0, "magnetic_order": "antiferromagnetic"}, "notes_on_the_results": {"notes": ["The direction of the lowest principal value lies 31° from c.", "The conductivity would be 30% higher without four-phonon scattering, and unchanged in the relaxation-time approximation.", "Our own correction for the longest sound waves, which phono3py's mesh samples poorly, gives 12% of the conductivity.", "The grains' walls are taken to scatter every phonon. The conductivity in grains includes 0.78 W/(m K) of tunnelling, which was calculated again with the walls' scattering added to the modes' widths. The values by axis within one grain include tunnelling.", "Tunnelling isn't calculated again for the mean values without four-phonon scattering and with one isotope of each element, but is held at 0.78 W/(m K).", "By the fitted force constants, the lowest optical mode at Γ is 93 cm⁻¹, with 59% of its kinetic energy on Cu and 32% on O (18% on O7); and the lowest mode of the waves that double the cell, at q = (0, 0, 1/2), is 71 cm⁻¹, with 51% of its kinetic energy on Cu, 33% on O and 11% on P. A mode can be low because its atoms are heavy, so these shares needn't show which atom is held most loosely.", "At 600 K its phonons are strongly damped. Heat then also shifts their frequencies, which is left out, and can change the value by a third or more.", "A separate calculation of its harmonic spectrum, by frozen waves, found no imaginary mode at its own wavevectors.", "The remaining notes are on the crystal's structure and ground state.", "Learned potentials relaxed some other structures of this formula and put them higher, and DFT didn't calculate them, so one may still be lower.", "Without a U, the gap in r²SCAN of a compound with moments on an open d shell can be several times too narrow."]}, "run_times": {"this_property": ["Drawing of randomly displaced supercells: 8 s on 4 vCPUs (AMD EPYC).", "r²SCAN single point, 74 runs (spin-polarised): from 29 s (220 atoms, 2 k-points) to 3.0 min (220 atoms, 9 k-points) on 16 vCPUs (AMD EPYC), summing to 92 min.", "PBEsol+U single point, 3 runs (44 atoms, spin-polarised): from 12 s (24 k-points) to 34 s (96 k-points) on 16 vCPUs (AMD EPYC), summing to 61 s.", "PBEsol+U search for the lowest filling of the orbitals (44 atoms, 8 k-points, spin-polarised, light settings): 66 s on 4 vCPUs (AMD EPYC).", "PBEsol+U relaxation (44 atoms, 24 k-points, spin-polarised, 8 steps): 35 s on 16 vCPUs (AMD EPYC).", "PBEsol+U single point with band energies, 3 runs (44 atoms, 96 k-points, spin-polarised): from 36 s (bands at 15 k-points) to 70 s (bands at 91 k-points) on 16 vCPUs (AMD EPYC), summing to 2.7 min.", "PBEsol+U DFPT permittivity and Born charges with their ground state (44 atoms, 40 k-points, further k-points of its own for the field's response, spin-polarised): 2.4 min on 16 vCPUs (AMD EPYC).", "phono3py and FourPhonon, phonon Boltzmann transport with three-phonon scattering and randomly sampled four-phonon processes, after a fit of force constants to given forces (22 atoms, 315 three-phonon q-points): 17 min on 16 vCPUs (AMD EPYC).", "Together these used 31 vCPU-hours."]}}